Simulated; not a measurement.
{"formula": "Ni21B6Sb2", "space_group": "Fm-3m", "property": "magnetic ground state among collinear orders", "method": {"name": "r²SCAN", "program": "dft", "known_error": "On metals of V to Ni other than oxides and halides in our tests, it told rightly whether a magnet has a net moment or is an antiferromagnet in 82 of 96, made strong magnets' net moments 14% too large on average, and gave moments to 13 of 22 that have no magnetic order. Its competing phases and elements may have used one too. Put on one zero, their energies agreed within 0.13 meV per atom in nine of ten, but about one magnetic run in fifty ended in another state."}, "notes": ["The moments are spins alone, and a site's is that within a sphere whose radius is about 0.4 of its atom's shortest bond.", "A label such as Ni1 counts that element's sites, in the structure's order.", "The values with spin–orbit coupling rest on a further run, with no atom moved and the spins started along c. All the others leave it out.", "Moments that are too large can reverse the polarisation's sign, as they do in iron.", "In our tests r²SCAN made most magnetic metals' net moments too large, a few by over half. A weak moment can be several times too large, and even a large one may not be real."], "caution": "Some of these results are doubtful; see the notes after them.", "values": {"magnetic_order": "ferromagnetic", "kind_of_order_is_decided_in_this_method": true, "net_moment_μB_per_formula_unit": 1.46, "magnetisation_T": 0.059, "site_moments_μB": {"Ni1": 0.55, "Ni3": 0.09}, "spin_polarisation_at_fermi_level_percent": -24, "with_spin_orbit": {"sizes_of_spin_moments_μB": {"Ni": {"from": 0.01, "to": 0.51}}, "net_spin_moment_μB_per_formula_unit": 1.04}, "without_it_on_the_same_k_points": {"sizes_of_spin_moments_μB": {"Ni": {"from": 0.01, "to": 0.51}}, "net_spin_moment_μB_per_formula_unit": 1.05}, "list_of_orders": [{"order": "parallel spins", "energy_meV_per_magnetic_atom": 0}, {"order": "spins opposed in 1/4 of the Ni1–Ni1 pairs at 7.42 Å", "energy_meV_per_magnetic_atom": 10.6}, {"order": "spins opposed in half of the Ni1–Ni1 pairs at 7.42 Å (0.4 μB on Ni)", "energy_meV_per_magnetic_atom": 19.7}, {"order": "spins opposed in 2/3 of the Ni1–Ni1 pairs at 7.42 Å (0.4 μB on Ni)", "energy_meV_per_magnetic_atom": 20}]}, "structure": {"cell": {"a": 10.492}, "sites": [["Ni", "4a", 0, 0, 0], ["Ni", "32f", 0.3843, 0.3843, 0.3843], ["Ni", "48h", 0, 0.168, 0.168], ["B", "24e", 0.272, 0, 0], ["Sb", "8c", 0.25, 0.25, 0.25]], "relaxed_in": "r²SCAN", "starting_structure": "a measured one from the Crystallography Open Database"}, "ground_state": {"method": "r²SCAN", "program": "dft", "energy_above_hull_meV_per_atom": 0}, "notes_on_the_results": {"notes": ["By their coarse meshes of k-points, the list's energies can be several meV off.", "The polarisation is averaged over about 0.1 eV, and is negative since it favours the minority spin.", "This is the lowest state found from five collinear starts. The list's distances and energies, per magnetic atom, are from rougher runs with fewer k-points, on the structure relaxed from parallel spins. With the full k-points, and relaxed only where that promised a gain, the best other state of short period lies 16.5 meV per magnetic atom higher. An order that turns over less often, as with two layers up and two down, lies closer to parallel spins, at +10.7 meV per magnetic atom with the full k-points, but isn't counted as the best other state. The list leaves out the state without moments, which lies at +25. The atoms that count as magnetic here are 5% of the Ni.", "Its states at the Fermi level have no value with spin–orbit coupling, since the ground state and the further runs with it and without it don't all have the same net moment, which may or may not be the coupling's doing."]}}